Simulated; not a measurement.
{"formula": "LaNiAl5", "space_group": "P4/mmm", "property": "optical response and colour of a metal", "method": {"name": "r²SCAN", "program": "dft", "known_error": "In our tests on 21 metals, its reflectance near 633 nm missed the measured one by 4 percentage points in the median, but by 19 to 28 in copper, TiN and AuAl₂, and in an earlier test by 38 in VN."}, "notes": ["The spectrum is that of independent particles, without local fields or spin–orbit coupling. The free electrons' damping isn't calculated, but taken as 0.1 eV. The transitions between bands are smeared by 0.1 eV, and their lifetimes, which would smooth peaks and dips, are left out.", "A reflectance is a flat surface's at normal incidence, and the colour is that of its mirror reflection in daylight. They and ε are means over polarisations. The film is free-standing and has that mean ε, and the sunlight is AM1.5G. The sphere is far smaller than the wavelength, and a value for a range is a mean over photon energy. The dip is the lowest clear local minimum from 390 to 750 nm, and its place is only rough.", "r²SCAN misplaces the f levels of La, so the transitions from or to them are unreliable.", "The lowest plasmon is taken as the first energy at which ε₁ rises through zero with an ε₂ under 2, or under 5 if that zero is sharp. The strongest peak of energy loss can lie far higher. Over 8 eV ε₁ often grazes zero, so the plasmon can be many eV wide, and another zero could have counted. Its energy hasn't been tested against measurement."], "structure": {"cell": {"a": 4.299, "c": 7.019}, "sites": [["La", "1a", 0, 0, 0], ["Ni", "1b", 0, 0, 0.5], ["Al", "1c", 0.5, 0.5, 0], ["Al", "4i", 0, 0.5, 0.3141]], "relaxed_in": "r²SCAN", "starting_structure": "a calculated one from the Open Quantum Materials Database"}, "values": {"unscreened_plasma_energy_of_free_electrons_eV": 5.03, "least_unscreened_plasma_energy_over_polarisations_eV": 3.54, "polarisation_of_plasmon_and_onset": "across c", "lowest_plasmon_eV": 14.91, "interband_onset_eV": null, "reflectance_percent": {"450 nm": 60, "550 nm": 56, "633 nm": 51, "650 nm": 52}, "permittivity_at_633_nm": {"ε1": 7.3, "ε2": 21}, "dip_in_reflectance": {"wavelength_nm": 650, "reflectance_percent": 51}, "interband_ε2": {"0.5 eV": 22, "0.75 eV": 24, "1 eV": 28, "1.25 eV": 26, "1.5 eV": 20, "2 eV": 22, "3 eV": 18, "5 eV": 6.8}, "colour_CIELAB": {"L*": 79, "a*": -3, "b*": -4, "C*": 5}, "sunlight_absorbed_by_an_opaque_piece_percent": 41, "daylight_through_a_10_nm_film_percent": 16, "width_of_hyperbolic_range_eV": 0.0, "absorption_of_a_small_sphere_in_water_um2_per_um3": {"400 to 700 nm": 11, "700 to 1350 nm": 5.5}, "mean_interband_ε2_from_800_to_2500_nm": 25}, "ground_state": {"method": "r²SCAN", "program": "dft", "energy_above_hull_meV_per_atom": 131, "magnetic_order": "none"}, "notes_on_the_results": {"notes": ["The free electrons' plasma energy is 5.03 eV (5.6 across c and 3.5 along c). The plasmon is given for light polarised across c, where the crystal conducts best. That polarisation's ε₁ first rises through zero at 1.58 eV, but with an ε₂ of 17 that is too damped to count as a plasmon. The lowest zero that is sharp, or has little loss, is the plasmon at 14.91 eV.", "Up to 8 eV, the mean ε₂ of the transitions between bands has local peaks of 29 at 1.1 eV, 28 at 2.4 eV and 8.8 at 5.6 eV. For light polarised across c, the ε₂ of the transitions between bands is already over 1 at 0.3 eV, the lowest energy that is looked at, so no onset is given. A clear window, in which it stays under 1 just above the plasmon, is looked for only where the plasmon lies under 5 eV.", "The absorption of a small sphere of it in water has no strong, clear peak between 0.5 and 5 eV, but rises to 79 μm² per μm³ by 5 eV. The sphere's plasmon needs ε₁ near −3.5 and a small ε₂.", "From 0.56 eV to 1.57 eV, ε₁ is negative for one polarisation and positive for another, and that is the widest of several such stretches. But to count as hyperbolic it has to be larger in size than ε₂ in both, and no such range is 0.05 eV wide. Within that stretch it comes nearest at 0.86 eV, where ε is −18 + 29i across c and 18 + 29i along c."]}, "run_times": {"this_property": ["r²SCAN single point with independent-particle optics (7 atoms, 432 k-points, 80 bands, k·p interpolation between the k-points): 60 s on 4 vCPUs (Intel Xeon)."]}}